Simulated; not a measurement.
{"formula": "La2Ni3AgGa4", "space_group": "P-4m2", "property": "Bader charges", "method": {"name": "r²SCAN, with Bader's analysis of the density", "program": "our DFT code", "known_error": "In our tests on over 100 crystals, our DFT code's and VASP's mean charges of an element differed by 0.01 e in the median, and by about 0.3 e at most, in perchlorates, where our DFT code's match a calculation with all the electrons."}, "notes": ["Sites are numbered by element in the order of the structure's list, and are given only where an element's atoms differ by 0.05 e or more.", "A Bader charge is not an oxidation state: in a salt it's usually smaller, and in an alloy it also counts how the atoms share the space.", "Our own script averages the atoms' charges, and gives any maximum of the density on a bond between two like atoms of a non-metal or metalloid to those atoms.", "Electrons between the atoms, as in an electride, count as an atom's unless the density has a maximum there."], "values": {"mean_charges_e": {"La": 1.53, "Ni": -0.63, "Ag": -0.57, "Ga": -0.15}, "charges_of_unlike_sites_e": {"Ni1": -0.45, "Ni2": -0.73, "Ga1": -0.12, "Ga2": -0.12, "Ga3": -0.17}, "mean_basin_volumes_Å3": {"La": 21.6, "Ni": 16.8, "Ag": 20.1, "Ga": 17.2}}, "structure": {"cell": {"a": 4.271, "c": 10.002}, "sites": [["La", "2g", 0, 0.5, 0.2574], ["Ni", "1a", 0, 0, 0], ["Ni", "2g", 0, 0.5, 0.6226], ["Ag", "1b", 0.5, 0.5, 0], ["Ga", "1c", 0.5, 0.5, 0.5], ["Ga", "1d", 0, 0, 0.5], ["Ga", "2g", 0, 0.5, 0.8619]], "relaxed_in": "r²SCAN", "starting_structure": "a calculated one from the Alexandria database"}, "ground_state": {"method": "r²SCAN", "program": "our DFT code", "energy_above_hull_meV_per_atom": 55, "magnetic_order": "none"}, "run_times": {"this_property": ["Our DFT code, r²SCAN single point with Bader charges (10 atoms, 486 k-points): 45 s on 4 vCPUs (AMD EPYC)."]}}